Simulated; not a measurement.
{"formula": "AgF", "space_group": "Fm-3m", "property": "relaxed structure and ground state", "method": {"name": "HSEsol", "program": "dft", "in_general": "The crystal is relaxed with density functional theory in a plane-wave PAW code, using HSEsol, a hybrid of PBEsol with a quarter of exact exchange at short range, with spin. DFT starts from a learned potential's guess (PET-MAD or PET-OMat) where that lies near the starting structure, and from the starting structure too where the guess goes far. A few collinear magnetic orders are tried wherever a moment survives, and the relaxation keeps the starting symmetry unless such an order lowers it. All this is at 0 K, for perfectly ordered crystals, without zero-point energy, spin–orbit coupling, a Hubbard U or long-range dispersion forces. Here r²SCAN relaxes each crystal first and searches its magnetic orders. HSEsol then relaxes it again on a coarser k-mesh, and its energy is corrected to the usual mesh by the change that r²SCAN shows between the two. In HSE06, where we tested it, that leaves an error of about 2 meV per atom in an insulator, and up to 20 in a metal. Where both functionals give a crystal no moments and a gap of over 0.15 eV, and r²SCAN shows that the coarser mesh displaces its structure, that is corrected in the same way.", "caveats": ["HSEsol keeps HSE06's screening length, which HSE06's authors chose partly by its agreement with 13 solids' measured band gaps, and this crystal may have been among them."]}, "structure": {"cell": {"a": 4.897}, "sites": [["Ag", "4a", 0, 0, 0], ["F", "4b", 0.5, 0.5, 0.5]], "relaxed_in": "HSEsol", "starting_structure": "a measured one from the Crystallography Open Database", "before_relaxation": {"space_group": "Fm-3m", "cell": {"a": 4.92}, "sites": [["Ag", "4a", 0, 0, 0], ["F", "4b", 0.5, 0.5, 0.5]]}}, "values": {"volume_Å3_per_atom": 14.68, "density_g_per_cm3": 7.17, "formation_energy_eV_per_atom": -0.994, "band_gap_eV": 1.15, "least_direct_gap_eV": 2.9, "magnetic_order": "none"}, "measured": ["Measured at an unlisted temperature: a = 4.920 Å (Wyckoff, Crystal Structures, volume 1, 1963; COD 9008598). The relaxed volume is 1.4% smaller."], "notes_on_the_results": {"notes": ["Relaxed AgF: space group Fm-3m, 2 atoms in the primitive cell, 14.68 Å³ per atom, 7.17 g/cm³", "Neighbours: Ag has 6 F at 2.45 Å [AgF₆ octahedron]. F has 6 Ag at 2.45 Å. The shortest Ag–Ag distance is 3.46 Å.", "Formation energy: −0.994 eV per atom, from fcc Ag (space group Fm-3m) and F₂ molecules.", "Magnetism: no moments. No lower state with moments came from a search in r²SCAN, or from a start with high spins in HSEsol.", "HSEsol began from r²SCAN's result, and ran on a coarser k-mesh. r²SCAN makes this crystal a metal, unlike HSEsol, so it can't correct the energy for that mesh, which may leave it off by up to about 20 meV per atom.", "r²SCAN had relaxed the crystal to 14.90 Å³ per atom.", "Band gap (HSEsol): 1.15 eV, indirect, from L to Γ. The least direct gap is 2.90 eV, at Γ. On this structure r²SCAN has no gap."]}, "run_times": {"this_calculation": ["r²SCAN single point, 9 runs: from 1 s (2 atoms, 9×9×9 k-mesh, light settings) to 12 s (4 atoms, 432 k-points, spin-polarised, light settings) on 4 vCPUs (Intel Xeon), summing to 33 s.", "r²SCAN relaxation, 2 runs (2 atoms): 5 s (14×14×14 k-mesh, 3 steps) and 6 s (19×19×19 k-mesh, 2 steps) on 4 vCPUs (Intel Xeon).", "HSEsol single point, 4 runs (2 atoms, 11×11×11 k-mesh): from 14 s to 42 s on 16 vCPUs (Intel Xeon), summing to 1.7 min.", "PBEsol+U single point (2 atoms, 5×5×5 k-mesh, spin-polarised): 1 s on 4 vCPUs (Intel Xeon).", "HSEsol relaxation (2 atoms, 11×11×11 k-mesh, 3 steps): 34 s on 16 vCPUs (Intel Xeon).", "r²SCAN single point with band energies, 3 runs (2 atoms, 11×11×11 k-mesh): from 4 s (bands at 16 k-points) to 6 s (bands at 232 k-points) on 4 vCPUs (Intel Xeon), summing to 15 s.", "HSEsol single point with band energies (2 atoms, 8×8×8 k-mesh, bands at 1 k-point): 11 s on 16 vCPUs (Intel Xeon).", "Together these used 43 vCPU-minutes."]}}